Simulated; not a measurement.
{"formula": "C14H12N2O6Zn", "space_group": "C2/c", "property": "electric field gradients and quadrupole couplings", "method": {"name": "r²SCAN+rVV10", "program": "dft", "known_error": "In our tests on 74 crystals, 83 quadrupole couplings of various elements lay typically 10% from the measured ones, and within 25% four times in five, though small ones can be far off."}, "notes": ["The gradients are for atoms at rest. Vzz is the tensor's principal value of largest size. A coupling is the size of eQVzz/h, for the isotope's tabulated quadrupole moment Q (Stone, IAEA, INDC(NDS)-0833, 2021). A site's number counts its element's sites in the structure's order.", "Our tests had no ²H, and no ¹⁴N in a molecule. Where water or a CH₃, NH₃ or NH₄ group turns, a measured coupling is an average, and can be far smaller.", "The remaining notes are on the crystal's structure and ground state.", "The gap in r²SCAN+rVV10 is typically 20 to 30% too narrow, by our tests."], "structure": {"cell": {"a": 21.91, "b": 4.849, "c": 12.077, "beta": 91.23}, "sites": [["N", "8f", 0.2503, 0.1966, 0.4526], ["H", "8f", 0.0374, 0.2604, 0.4328], ["H", "8f", 0.0511, 0.1012, 0.3182], ["H", "8f", 0.0839, 0.1591, 0.944], ["H", "8f", 0.1606, 0.0803, 0.2722], ["H", "8f", 0.161, 0.5091, 0.8993], ["H", "8f", 0.2366, 0.4393, 0.2291], ["Zn", "4e", 0, 0.5481, 0.25], ["C", "8f", 0.0722, 0.1223, 0.6373], ["C", "8f", 0.118, 0.0917, 0.11], ["C", "8f", 0.1185, 0.2142, 0.0051], ["C", "8f", 0.1607, 0.1741, 0.1908], ["C", "8f", 0.1612, 0.4134, 0.9802], ["C", "8f", 0.2034, 0.3742, 0.1667], ["C", "8f", 0.2041, 0.4949, 0.0616], ["O", "8f", 0.0372, 0.2751, 0.3506], ["O", "8f", 0.0384, 0.2353, 0.5665], ["O", "8f", 0.0682, 0.186, 0.7407]], "relaxed_in": "r²SCAN+rVV10", "starting_structure": "a measured one from the Crystallography Open Database"}, "values": {"sites": {"N": {"Vzz_1e21_V_per_m2": -10.8, "asymmetry": 0.37, "Vzz_axis": "at 58° to its shortest bond (to N)", "isotope": "14N", "quadrupole_coupling_size_MHz": 5.36, "highest_NQR_line_MHz": 4.51}, "H1": {"Vzz_1e21_V_per_m2": 2.83, "asymmetry": 0.16, "isotope": "2H", "quadrupole_coupling_size_MHz": 0.195, "highest_NQR_line_MHz": 0.154}, "H2": {"Vzz_1e21_V_per_m2": 3.33, "asymmetry": 0.16, "isotope": "2H", "quadrupole_coupling_size_MHz": 0.23, "highest_NQR_line_MHz": 0.182}, "H3": {"Vzz_1e21_V_per_m2": 2.94, "asymmetry": 0.04, "isotope": "2H", "quadrupole_coupling_size_MHz": 0.203, "highest_NQR_line_MHz": 0.154}, "H4": {"Vzz_1e21_V_per_m2": 2.83, "asymmetry": 0.03, "isotope": "2H", "quadrupole_coupling_size_MHz": 0.195, "highest_NQR_line_MHz": 0.148}, "H5": {"Vzz_1e21_V_per_m2": 2.88, "asymmetry": 0.03, "isotope": "2H", "quadrupole_coupling_size_MHz": 0.199, "highest_NQR_line_MHz": 0.151}, "H6": {"Vzz_1e21_V_per_m2": 2.85, "asymmetry": 0.04, "isotope": "2H", "quadrupole_coupling_size_MHz": 0.197, "highest_NQR_line_MHz": 0.15}, "Zn": {"Vzz_1e21_V_per_m2": 8.05, "asymmetry": 0.06, "isotope": "67Zn", "quadrupole_coupling_size_MHz": 23.7, "highest_NQR_line_MHz": 7.12}, "C1": {"Vzz_1e21_V_per_m2": 3.75, "asymmetry": 0.48}, "C2": {"Vzz_1e21_V_per_m2": 2.4, "asymmetry": 0.58}, "C3": {"Vzz_1e21_V_per_m2": 3.44, "asymmetry": 0.1}, "C4": {"Vzz_1e21_V_per_m2": 3.38, "asymmetry": 0.1}, "C5": {"Vzz_1e21_V_per_m2": 3.15, "asymmetry": 0.16}, "C6": {"Vzz_1e21_V_per_m2": 3.28, "asymmetry": 0.14}, "C7": {"Vzz_1e21_V_per_m2": -2.65, "asymmetry": 0.75}, "O1": {"Vzz_1e21_V_per_m2": -14.5, "asymmetry": 0.51, "isotope": "17O", "quadrupole_coupling_size_MHz": 8.97, "highest_NQR_line_MHz": 2.57}, "O2": {"Vzz_1e21_V_per_m2": -12.1, "asymmetry": 0.54, "isotope": "17O", "quadrupole_coupling_size_MHz": 7.51, "highest_NQR_line_MHz": 2.14}, "O3": {"Vzz_1e21_V_per_m2": 10.4, "asymmetry": 0.74, "isotope": "17O", "quadrupole_coupling_size_MHz": 6.43, "highest_NQR_line_MHz": 1.78}}}, "ground_state": {"method": "r²SCAN+rVV10", "program": "dft", "energy_above_hull_meV_per_atom": 207, "magnetic_order": "none"}, "notes_on_the_results": {"notes": ["By Löwdin's projections, N's p orbital along the axis of Vzz holds 1.56 electrons, and the two across it 1.06 each on average. These counts move charge from anions to cations, so they compare only between sites with like neighbours, and to about 0.03 electron. In our tests such counts followed large changes of a gradient, but not always those of about 10%."]}, "run_times": {"this_property": ["r²SCAN+rVV10 single point with electric field gradients (70 atoms, 81 k-points): 26 s on 16 vCPUs (AMD EPYC).", "r²SCAN+rVV10 single point (70 atoms, 81 k-points): 45 s on 16 vCPUs (AMD EPYC).", "Together these used 19 vCPU-minutes."]}}